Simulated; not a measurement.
{"formula": "InGaO3", "space_group": "R-3", "property": "core-level binding energy in X-ray photoemission", "of": {"line": "O 1s"}, "method": {"name": "HSE06 without the valence electrons' spin–orbit coupling, with a core electron taken out of one atom in a supercell of 80 atoms, and the valence electrons relaxed (ΔSCF)", "program": "dft", "known_error": "In our tests without moments, this calculation in HSE06 missed 25 measured lines of B to Ti by 0.45 eV on average, mostly on the low side."}, "notes": ["The hole leaves the supercell charged. The DFT code adds 0.50 eV for its periodic images, with the electrons' permittivity of 4.2 to 4.3 that it gives in r²SCAN.", "Counted from the valence band's top, an energy tells as much of that top as of the atom's charge, and a spectrum that is counted from the Fermi level would lie higher.", "The energies are the calculation's own, with no measured line to set their scale. In the supercell, the DFT code's search for a lower state of the electrons was off. Satellites, vibrations and surfaces are left out.", "The remaining notes are on the crystal's structure and ground state.", "The gap of an oxide of Zn, Cd, In or tetravalent Sn in r²SCAN is often half the real one."], "structure": {"cell": {"a": 5.226, "c": 14.113}, "sites": [["In", "6c", 0, 0, 0.1382], ["Ga", "6c", 0, 0, 0.3504], ["O", "18f", 0.0223, 0.3797, 0.9216]], "relaxed_in": "r²SCAN", "starting_structure": "a calculated one from the Alexandria database"}, "values": {"binding_energy_from_the_valence_band_top_eV": 526.5, "counted_from": "the valence band's top"}, "ground_state": {"method": "r²SCAN", "program": "dft", "energy_above_hull_meV_per_atom": 44, "magnetic_order": "none"}, "notes_on_the_results": {"notes": ["The same calculation in plain r²SCAN gives 527.92 eV. Part of that difference is the core's own, and alike in all of the element's crystals.", "The remaining notes are on the crystal's structure and ground state.", "The crystal lies 44 meV per atom above another structure of this formula, a measured one (COD 4031807) in space group P6_3/mmc."]}, "run_times": {"this_property": ["HSE06 single point (10 atoms, 72 k-points): 11 s on 16 vCPUs (AMD EPYC).", "r²SCAN DFPT permittivity and Born charges with their ground state (10 atoms, 196 k-points, further k-points of its own for the field's response): 18 s on 16 vCPUs (AMD EPYC).", "pydefect, image-charge correction: 3 s on 4 vCPUs (AMD EPYC).", "HSE06 ΔSCF core-level binding energy from a ground state and a spin-polarised core-hole run (80 atoms, 9 k-points): 43 min on 32 vCPUs (AMD EPYC).", "r²SCAN single point (10 atoms, 72 k-points): 7 s on 4 vCPUs (AMD EPYC).", "r²SCAN ΔSCF core-level binding energy from a ground state and a spin-polarised core-hole run (80 atoms, 9 k-points): 2.2 min on 16 vCPUs (AMD EPYC).", "Together these used 24 vCPU-hours."]}}